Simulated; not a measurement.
{"formula": "Zn5Se4S", "space_group": "R3m", "property": "point defect", "of": {"defect": "Li on Zn's site", "site": ["Zn", "3a", 0, 0, 0]}, "method": {"name": "r²SCAN supercell at one k-point, searched from several starting structures in PBEsol, corrected for its size, and set against HSE06's band edges", "program": "VASP 6.6.1, with our DFT code for the band edges and the permittivity, and pydefect 0.10.1 for the correction", "known_error": "Twenty-four acceptors' levels were 0.26 eV from measured ones on average, and mostly too deep; formation energies were 0.5 eV off for Schottky and Frenkel pairs, nearly all in halides, and a like calculation of neutral oxygen vacancies was 0.8 eV off."}, "notes": ["Charges from +1 to −1 were calculated, in a supercell of 70 atoms whose images lie 10.5 Å apart. There, at one mean-value k-point, away from Γ, VASP relaxed ten defect structures with PBEsol, and then, with r²SCAN, the best at each charge that the defect held. A relaxation stops, often at its first step in the second functional, once it is predicted to gain under 4 meV more in the first or 8 meV in the second, and that gain is counted. One that runs out of steps may have up to 50 meV left. The size correction (after Kumagai and Oba) uses a static permittivity of 9.3 to 9.4 by axis. Of three sites it is on the one that is lowest at a charge of −1, by 0.29 and 0.29 eV in PBEsol. Its other charges were started only there, and on another site its levels may differ. Of the five sites that Zn has, only three were calculated.", "The remaining notes are on the crystal's structure and ground state.", "The gap in r²SCAN is typically 20 to 30% too narrow, by our tests."], "caution": "Some of these results are doubtful; see the notes after them.", "structure": {"cell": {"a": 3.967, "c": 48.6}, "sites": [["Zn", "3a", 0, 0, 0], ["Zn", "3a", 0, 0, 0.1978], ["Zn", "3a", 0, 0, 0.3956], ["Zn", "3a", 0, 0, 0.5988], ["Zn", "3a", 0, 0, 0.7968], ["Se", "3a", 0, 0, 0.1474], ["Se", "3a", 0, 0, 0.5484], ["Se", "3a", 0, 0, 0.7464], ["Se", "3a", 0, 0, 0.9495], ["S", "3a", 0, 0, 0.3476]], "relaxed_in": "r²SCAN", "starting_structure": "a calculated one from the Materials Project"}, "values": {"host_band_gap_eV": 2.45, "stable_charges": [0, -1], "transition_levels": [{"charges": "0/-1", "above_valence_band_eV": 0.11, "below_conduction_band_eV": 2.34, "kind": "shallow acceptor"}], "formation_energy_with_fermi_level_at_valence_band_top_eV": {"+1": 1.6, "0": 0.83, "-1": 0.94}, "formation_energy_with_fermi_level_in_mid_gap_eV": -0.29, "growth_for_these_energies": {"favours_the_defect": "most", "chemical_potentials_from_elements_at_0_K_eV": {"Li": -2.14, "Zn": -1.7}, "in_equilibrium_with": ["the phases into which the crystal would decompose, in its place", "elemental Se", "solid ZnS from the Materials Project", "solid Li₂Se from the Materials Project"]}}, "ground_state": {"method": "r²SCAN", "program": "our DFT code", "energy_above_hull_meV_per_atom": 8, "magnetic_order": "none"}, "repeats": [{"of": "the study of a defect", "report": ["With r²SCAN, our DFT code recomputed the charge states that are stable or nearly so, on VASP's structures, with its own PAW files and elemental energies. The conditions of growth, the permittivity and HSE06's shift of the band edges weren't recomputed. Our DFT code's orbitals weren't examined, so VASP's runs decide which states count, and which of them move with a band edge. VASP's values are in brackets. Counting from the valence-band top, it has (0/−1) shallow, about 0.11 eV from the valence-band top by a hydrogen-like model (shallow, about 0.11 eV from the valence-band top by a hydrogen-like model). The defect's formation energy in mid-gap is −0.26 eV (−0.29 eV). A shallow level comes from our DFT code's own mass, but the search for a deeper state wasn't repeated.", "VASP finds no donor level, and the states that our DFT code repeated give none. A shallow level is a hydrogen-like estimate from our DFT code's own mass, and the search for a deeper state wasn't repeated."], "run_times": {"this_calculation": ["Our DFT code, r²SCAN single point, 2 runs (70 atoms, 1 k-point): 61 s (charged cell) and 67 s on 4 vCPUs (AMD EPYC).", "pydefect, finite-size charge corrections: 2 s on 4 vCPUs (AMD EPYC).", "Our DFT code, r²SCAN single point with band energies (10 atoms, 100 k-points, bands at 26 k-points): 17 s on 4 vCPUs (AMD EPYC).", "Together these used 9.8 vCPU-minutes."]}}], "notes_on_the_results": {"notes": ["Aligned by the mean electrostatic potential, HSE06's valence-band top lies 0.34 eV below r²SCAN's, and its conduction-band bottom 0.22 eV above r²SCAN's, whose gap is 1.89 eV with the supercell's settings. Unless it is said below, a deep level stays put while those edges move, so its depth changes by that edge's shift.", "The level (0/−1) is shallow: no deeper state of its hole was found by a search that began in PBEsol, and a hydrogen-like model with a calculated band mass of 0.71 free-electron masses binds it by roughly 0.11 eV. No positive state was found to be stable in the gap (though the crossing (+1/−1) lies only 0.33 eV inside the valence band).", "At a charge of −1, it has 3 S at 2.46 Å and 1 Se at 2.53 Å, where Zn had 3 S at 2.39 Å and 1 Se at 2.46 Å.", "At a charge of +1 it or the atoms near it can rearrange, but the best such structure that was found misses being stable by 0.77 eV where it comes nearest: it has 3 S at 2.29 to 2.40 Å and 1 Se at 2.39 Å, where Zn had 3 S at 2.39 Å and 1 Se at 2.46 Å, and lies 0.4 Å off the site, and 2 S atoms have moved 1.0 Å off their sites.", "These energies put the crystal 8 meV per atom above its competing phases of other formulas, which is within the functional's error, so it is taken as level with them, which narrows the chemical potentials' range or fixes them.", "With the Fermi level less than 1.51 eV below the conduction-band bottom its energy is below zero, so it would form until it had pushed the Fermi level back.", "Only the nearest neighbours are listed, so longer bonds may be left out. HSE06 often makes so wide a gap too narrow, by a few tenths of an eV or, in the widest, by over 2 eV, so levels may lie further from one edge or both than is given, and one just inside the true gap may be missed. The edges' error also passes into the formation energies of charged states, and of those with a shallow or localised carrier."]}, "run_times": {"this_property": ["Our DFT code, r²SCAN single point (10 atoms, 49 k-points): 9 s on 4 vCPUs (AMD EPYC).", "Our DFT code, HSE06 single point (10 atoms, 49 k-points): 25 s on 16 vCPUs (AMD EPYC).", "Our DFT code, r²SCAN single point with band energies (10 atoms, 100 k-points, bands at 4 k-points): 13 s on 4 vCPUs (AMD EPYC).", "Our DFT code, r²SCAN DFPT Γ-point phonons, permittivity and Born charges with their ground state (10 atoms, 100 k-points, further k-points of its own for the field's response): 76 s on 16 vCPUs (AMD EPYC).", "pydefect, finite-size charge corrections, 9 runs: 2 to 3 s each on 4 vCPUs (AMD EPYC), summing to 21 s.", "Its runs, timed or not, include those on the perfect crystal, and any on an element, but not those behind its hull of competing phases."]}}